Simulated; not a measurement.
{"formula": "GdRu3B2", "space_group": "P6/mmm", "property": "Mössbauer parameters", "of": {"nucleus": "155Gd"}, "method": {"name": "r²SCAN", "program": "dft", "known_error": "In our tests its isomer shifts missed 17 measured ones by 0.02 mm/s on average, of a range of 0.7."}, "notes": ["The parameters are for atoms at rest. Velocities are for the γ ray of 86.5 keV. The coupling is eQVzz, for the ground level's tabulated quadrupole moment Q of +1270 mb (Stone, IAEA, INDC(NDS)-0833, 2021).", "The isomer shift is against a source in SmPd₃, from the density at the nucleus by a straight line that is fitted to the measured shifts of 17 sites. Thirteen of those sites are in closely related silicides, and none is in an oxide. In our tests on three metals, Vzz was 0.4 to 1.6 times the measured one.", "Spin–orbit coupling is left out, which can move the gradients at and beside Gd. In our tests it moved some heavy elements' by next to nothing, and Bi's in Bi₂Se₃ by over half.", "The gradients are those of the magnetic state, whose order, uneven filling of the orbitals or slight distortion can give a site a gradient or an asymmetry that the structure's symmetry forbids.", "The remaining notes are on the crystal's structure and ground state.", "r²SCAN can choose the wrong magnetic order in a metal."], "structure": {"cell": {"a": 5.495, "c": 3.019}, "sites": [["Gd", "1a", 0, 0, 0], ["Ru", "3g", 0.5, 0, 0.5], ["B", "2c", "1/3", "2/3", 0]], "relaxed_in": "r²SCAN", "starting_structure": "a measured one from the Crystallography Open Database"}, "values": {"sites": {"Gd": {"isomer_shift_mm_per_s": 0.31, "quadrupole_coupling_mm_per_s": 11.85, "Vzz_1e21_V_per_m2": 26.9, "asymmetry": 0, "Vzz_axis": "along c (towards a neighbouring Gd)"}}}, "ground_state": {"method": "r²SCAN", "program": "dft", "energy_above_hull_meV_per_atom": 6, "magnetic_order": "ferromagnetic"}, "notes_on_the_results": {"notes": ["No hyperfine field is given, since in our tests at Eu and Gd its contact part was 3 to 8 times the whole measured field."]}, "run_times": {"this_property": ["r²SCAN single point with electric field gradients, 2 runs (6 atoms, spin-polarised): 30 s (3,024 k-points) and 71 s (6,075 k-points) on 16 vCPUs (AMD EPYC)."]}}